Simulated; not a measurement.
{"formula": "RbLaSe2", "space_group": "R-3m", "property": "dielectric response", "method": {"name": "r²SCAN perturbation theory for the field, and r²SCAN+rVV10 finite displacements for the vibrations, at 0 K", "program": "dft", "known_error": "In our tests against measurements, in r²SCAN, electronic permittivities of main-group and closed-shell compounds were typically 4% too high (65 crystals), and static ones under 20 were 4% off (85, mostly measured at room temperature)."}, "notes": ["The indices and the reflectance, at normal incidence, hold well below the gap and above the vibrations, and the polarisability is by Clausius and Mossotti's relation. A single permittivity is a mean over directions, and the single index and the reflectance follow from the mean electronic permittivity. The principal indices are listed lowest first, and the birefringence is their spread.", "Tensors have x along a and y in the plane of a and b, and a Born tensor is that of the atom at its site's listed position, with a row for each direction of the field.", "The listed frequencies are harmonic, at Γ and transverse, with each degenerate set given once. Stability away from Γ wasn't calculated.", "The remaining notes are on the crystal's structure and ground state.", "The gap in r²SCAN+rVV10 is typically 20 to 30% too narrow, by our tests."], "structure": {"cell": {"a": 4.44, "c": 23.639}, "sites": [["Rb", "3a", 0, 0, 0], ["La", "3b", 0, 0, 0.5], ["Se", "6c", 0, 0, 0.235]], "relaxed_in": "r²SCAN+rVV10", "starting_structure": "a measured one from the Crystallography Open Database"}, "values": {"static_permittivity": 11.3, "electronic_permittivity": 4.77, "ionic_permittivity": 6.54, "refractive_index": 2.18, "principal_refractive_indices": [2.001, 2.27, 2.27], "birefringence": 0.269, "reflectance_below_the_gap": 0.138, "electronic_polarisability_Å3_per_formula_unit": 17.9, "static_permittivity_tensor": [[13.4, 0, 0], [0, 13.4, 0], [0, 0, 7.24]], "electronic_permittivity_tensor": [[5.15, 0, 0], [0, 5.15, 0], [0, 0, 4.0]], "born_charges_e": [{"site": "Rb", "mean": 1.25, "tensor": [[1.02, 0, 0], [0, 1.02, 0], [0, 0, 1.72]]}, {"site": "La", "mean": 3.59, "tensor": [[4.41, 0, 0], [0, 4.41, 0], [0, 0, 1.95]]}, {"site": "Se", "mean": -2.42, "tensor": [[-2.72, 0, 0], [0, -2.72, 0], [0, 0, -1.84]]}], "infrared_active_frequencies_cm-1": [71, 106, 123, 167], "permittivity_that_each_adds": [0.02, 0.73, 5.45, 0.35], "other_optical_frequencies_cm-1": [118, 149], "highest_polar_longitudinal_frequency_cm-1": 198}, "ground_state": {"method": "r²SCAN+rVV10", "program": "dft", "energy_above_hull_meV_per_atom": 0, "magnetic_order": "none"}, "notes_on_the_results": {"notes": ["Of the 6.54 that the ions add to the mean permittivity, 5.45 comes from the vibration at 123 cm⁻¹ (kinetic energy 54% Se and 43% La) and 0.73 from that at 106 cm⁻¹ (76% Rb and 20% Se). The polar vibrations' mean frequency, weighted by what each adds and taken over inverse squares, is 122 cm⁻¹.", "The lowest optical vibration's kinetic energy is 75% Rb and 20% La, and the highest one's 60% La and 38% Se.", "The structure's symmetry forbids piezoelectricity."]}, "run_times": {"this_property": ["r²SCAN+rVV10 finite-difference Γ-point phonons with their ground state (4 atoms, 108 k-points): 14 s on 16 vCPUs (AMD EPYC).", "r²SCAN DFPT permittivity and Born charges with their ground state (4 atoms, 108 k-points, further k-points of its own for the field's response): 20 s on 4 vCPUs (AMD EPYC).", "Together these used 5.1 vCPU-minutes."]}}